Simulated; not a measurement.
{"material": "CuAu(101) on PtSi(111) (MnP structure)", "family": "metal films on silicides and a germanide", "design": {"metal": "CuAu(101)", "substrate": "PtSi(111)"}, "interface": "CuAu(101) on PtSi(111) (MnP structure)", "metal_structure": "L1₀", "model": "A clean film on a clean face, at 0 K. It is strained to a common cell with at least six of its atoms to a layer, and never to a smaller one or a multiple of that, even where the two lattices match, so it usually meets the face at many different sites. The work of adhesion is the work to part them, or twice the metal's surface energy if that is less. The contact angle follows from it by the Young–Dupré equation.", "method": "r²SCAN+rVV10 with PAW at 450 eV, in the DFT code. The learned potential PET-MAD searched for the face's reconstruction and the film's placing, and DFT relaxed the lowest that it found, with the ceramic's lower half held and the film's outer layers rigid. There is no dipole correction. Each material's crystal and surface energy, and an insulator's band edges, were calculated once beforehand, and aren't among this design's timed runs.", "check_against_measurements": {"summary": "No measurement of wetting was found for these crystals, so the values are unchecked. On insulating oxides and halides, the same method's changes were 0.73 J/m² off, against 0.84 for predicting none.", "properties": {}}, "known_limit": "The work to part is the strained film's, while the metal's surface energy is the unstrained one. The contact angle, the cap on the work of adhesion and any interface energy therefore mix the two, and may be biased where the strain changes the film's area by over 5%, as it does in this cell. The size of that bias wasn't calculated.", "warnings": ["The film is perfectly ordered, and none of its elements is let gather at a face. Its contact angle is only formal."], "work_of_adhesion_J_per_m2": 2.24, "work_to_part_J_per_m2": 2.24, "work_to_part_before_sides_relax_J_per_m2": 2.56, "work_to_part_by_PET_MAD_J_per_m2": 1.6, "given_back_as_sides_relax_J_per_m2": {"film": 0.22, "ceramic": 0.09}, "contact_angle_degrees": 54, "metal_surface_energy_J_per_m2": 1.41, "ceramic_surface_energy_mean_of_both_faces_J_per_m2": 1.62, "first_layer_above_highest_ceramic_atom_angstrom": 1.84, "first_layer_to_nearest_ceramic_atom": {"Au–Pt": {"least_angstrom": 2.61, "mean_angstrom": 3.05, "film_atoms": 11, "film_atoms_near_the_least": 5, "near_means_within_angstrom": 0.35}, "Au–Si": {"least_angstrom": 2.5, "mean_angstrom": 2.9, "film_atoms": 11, "film_atoms_near_the_least": 6, "near_means_within_angstrom": 0.35}, "Cu–Pt": {"least_angstrom": 2.53, "mean_angstrom": 2.74, "film_atoms": 11, "film_atoms_near_the_least": 10, "near_means_within_angstrom": 0.35}, "Cu–Si": {"least_angstrom": 2.32, "mean_angstrom": 2.73, "film_atoms": 11, "film_atoms_near_the_least": 6, "near_means_within_angstrom": 0.35}}, "in_the_top_angstrom_of_a_cell_of_the_bare_face": "3 Pt and 3 Si", "area_angstrom2": 133.1, "film_principal_strains": [0.0022, -0.0648], "angle_as_laid_between_film_shortest_in_plane_bond_and_face_shortest_repeat_degrees": 6.6, "k_mesh": [4, 2, 1], "crystals": ["PtSi is indexed in Pnma, with a = 5.602 Å, b = 3.598 Å, c = 5.934 Å, as DFT relaxed it. It started from the Crystallography Open Database's entry 2106969, which PET-MAD relaxed first.", "CuAu is indexed in P4/mmm, with a = 2.845 Å, c = 3.533 Å, as DFT relaxed it. It started from the Crystallography Open Database's entry 9004223, which PET-MAD relaxed first."], "structure_relaxed_by_PET_MAD": {"cell_angstrom": [[-1.945, 6.662, 0.0], [-18.03, -6.662, 0.0], [0.0, 0.0, 29.424]], "elements": ["Pt", "Pt", "Pt", "Si", "Si", "Si", "Pt", "Pt", "Pt", "Si", "Si", "Si", "Si", "Si", "Si", "Pt", "Pt", "Pt", "Si", "Si", "Si", "Pt", "Pt", "Pt", "Pt", "Pt", "Pt", "Si", "Si", "Si", "Pt", "Pt", "Pt", "Si", "Si", "Si", "Si", "Si", "Si", "Pt", "Pt", "Pt", "Si", "Si", "Si", "Pt", "Pt", "Pt", "Pt", "Pt", "Pt", "Si", "Si", "Si", "Pt", "Pt", "Pt", "Si", "Si", "Si", "Si", "Si", "Si", "Pt", "Pt", "Pt", "Si", "Si", "Si", "Pt", "Pt", "Pt", "Pt", "Pt", "Pt", "Si", "Si", "Si", "Pt", "Pt", "Pt", "Si", "Si", "Si", "Si", "Si", "Si", "Pt", "Pt", "Pt", "Si", "Si", "Si", "Pt", "Pt", "Pt", "Cu", "Cu", "Cu", "Cu", "Cu", "Cu", "Cu", "Cu", "Cu", "Cu", "Cu", "Au", "Au", "Au", "Au", "Au", "Au", "Au", "Au", "Au", "Au", "Au", "Cu", "Cu", "Cu", "Cu", "Cu", "Cu", "Cu", "Cu", "Cu", "Cu", "Cu", "Au", "Au", "Au", "Au", "Au", "Au", "Au", "Au", "Au", "Au", "Au", "Cu", "Cu", "Cu", "Cu", "Cu", "Cu", "Cu", "Cu", "Cu", "Cu", "Cu", "Au", "Au", "Au", "Au", "Au", "Au", "Au", "Au", "Au", "Au", "Au", "Cu", "Cu", "Cu", "Cu", "Cu", "Cu", "Cu", "Cu", "Cu", "Cu", "Cu", "Au", "Au", "Au", "Au", "Au", "Au", "Au", "Au", "Au", "Au", "Au"], "positions_angstrom": [[-11.663, -0.172, 5.5], [-5.005, -0.172, 5.5], [-18.321, -0.172, 5.5], [-7.315, -0.718, 5.728], [-2.602, 5.944, 5.728], [-13.974, -0.718, 5.728], [-9.111, 0.935, 6.179], [-2.453, 0.935, 6.179], [-15.769, 0.935, 6.179], [-7.456, 2.681, 6.113], [-0.798, 2.681, 6.113], [-12.17, -3.981, 6.113], [-11.719, 2.088, 5.836], [-5.06, 2.088, 5.836], [-16.432, -4.574, 5.836], [-8.134, -2.954, 6.345], [-3.42, 3.707, 6.345], [-14.792, -2.954, 6.345], [-9.911, -1.38, 6.524], [-5.198, 5.281, 6.524], [-16.57, -1.38, 6.524], [-12.407, -1.968, 7.447], [-5.748, -1.968, 7.447], [-19.065, -1.968, 7.447], [-13.368, 0.835, 7.76], [-6.71, 0.835, 7.76], [-18.082, -5.827, 7.76], [-9.189, 0.504, 8.471], [-2.531, 0.504, 8.471], [-15.848, 0.504, 8.471], [-11.014, 2.1, 8.751], [-4.355, 2.1, 8.751], [-15.727, -4.562, 8.751], [-7.586, -2.668, 8.802], [-2.872, 3.994, 8.802], [-14.244, -2.668, 8.802], [-11.569, -3.721, 8.902], [-6.855, 2.941, 8.902], [-18.227, -3.721, 8.902], [-10.061, -1.806, 9.015], [-5.347, 4.856, 9.015], [-16.719, -1.806, 9.015], [-11.854, -0.194, 9.291], [-5.196, -0.194, 9.291], [-18.512, -0.194, 9.291], [-7.732, -0.575, 10.049], [-3.018, 6.087, 10.049], [-14.39, -0.575, 10.049], [-8.668, 2.158, 10.408], [-2.01, 2.159, 10.425], [-13.365, -4.503, 10.41], [-11.137, 1.744, 11.185], [-4.469, 1.772, 11.166], [-15.875, -4.868, 11.166], [-10.991, -3.286, 11.391], [-6.269, 3.387, 11.375], [-17.656, -3.23, 11.376], [-9.502, -1.327, 11.581], [-4.783, 5.324, 11.555], [-16.168, -1.267, 11.575], [-6.852, -2.399, 11.599], [-2.122, 4.281, 11.623], [-13.495, -2.386, 11.594], [-11.966, -0.543, 11.662], [-5.334, -0.545, 11.677], [-18.652, -0.514, 11.688], [-7.169, 1.081, 11.973], [-0.5, 1.118, 12.01], [-13.82, 1.065, 12.038], [-9.678, 0.744, 12.838], [-3.056, 0.718, 12.816], [-16.375, 0.838, 12.799], [-8.654, -3.101, 13.011], [-3.923, 3.605, 13.054], [-15.296, -2.996, 13.033], [-11.086, -3.647, 13.849], [-6.409, 3.019, 13.818], [-17.838, -3.546, 13.796], [-6.23, -2.047, 14.108], [-1.506, 4.754, 14.145], [-12.788, -1.973, 14.087], [-11.086, -0.481, 14.75], [-4.725, -0.251, 14.422], [-17.807, -0.341, 14.578], [-8.732, -1.175, 14.494], [-4.097, 5.576, 14.441], [-15.464, -1.105, 14.559], [-7.196, 0.68, 14.312], [-0.688, 0.829, 14.384], [-13.957, 0.765, 14.414], [-8.936, 2.37, 14.754], [-2.391, 2.508, 14.812], [-13.773, -4.205, 14.704], [-11.274, 1.843, 15.04], [-4.722, 1.99, 15.122], [-16.175, -4.674, 14.999], [-9.506, 2.597, 17.034], [-22.226, -3.329, 17.238], [-26.366, -1.657, 16.906], [-21.052, -0.896, 16.617], [-23.318, -5.97, 17.232], [-15.862, -0.464, 16.901], [-19.954, 1.475, 16.917], [-10.637, 0.241, 17.041], [-14.807, 1.974, 16.851], [-16.923, -2.852, 16.914], [-11.713, -2.109, 16.622], [-24.861, -3.755, 16.882], [-19.611, -3.056, 16.996], [-23.695, -1.33, 16.464], [-18.459, -0.675, 17.029], [-20.711, -5.521, 17.073], [-13.283, -0.07, 17.108], [-17.306, 1.713, 17.489], [-25.961, -6.186, 17.083], [-12.336, 2.458, 17.384], [-14.329, -2.537, 16.656], [-11.026, 4.74, 16.891], [-25.756, -4.744, 19.332], [-20.479, -4.139, 19.386], [-24.629, -2.262, 19.041], [-19.371, -1.765, 19.37], [-23.565, 0.095, 19.341], [-14.066, -1.218, 19.355], [-18.28, 0.587, 19.522], [-8.834, -0.547, 19.361], [-12.963, 1.2, 19.52], [-15.107, -3.52, 19.533], [-11.811, 3.746, 19.501], [-27.258, -2.651, 19.314], [-22.039, -1.993, 19.402], [-24.252, -6.888, 19.435], [-20.9, 0.374, 19.228], [-23.172, -4.425, 19.452], [-15.565, 0.934, 19.432], [-17.817, -3.884, 19.318], [-10.341, 1.57, 19.39], [-14.461, 3.361, 19.183], [-16.708, -1.475, 19.309], [-11.451, -0.876, 19.303], [-10.229, 2.991, 21.708], [-22.988, -3.066, 21.708], [-27.151, -1.249, 21.708], [-21.88, -0.643, 21.708], [-24.097, -5.488, 21.708], [-16.609, -0.038, 21.708], [-18.826, -4.883, 21.708], [-11.338, 0.568, 21.708], [-15.5, 2.385, 21.708], [-17.718, -2.46, 21.708], [-12.447, -1.854, 21.708], [-25.624, -3.368, 21.708], [-20.353, -2.763, 21.708], [-24.515, -0.946, 21.708], [-19.244, -0.34, 21.708], [-21.462, -5.185, 21.708], [-13.973, 0.265, 21.708], [-18.136, 2.082, 21.708], [-8.702, 0.871, 21.708], [-12.865, 2.688, 21.708], [-15.082, -2.157, 21.708], [-9.811, -1.552, 21.708], [-26.622, -4.386, 23.924], [-21.351, -3.78, 23.924], [-25.513, -1.964, 23.924], [-20.242, -1.358, 23.924], [-22.46, -6.203, 23.924], [-14.971, -0.752, 23.924], [-19.133, 1.064, 23.924], [-9.7, -0.147, 23.924], [-13.862, 1.67, 23.924], [-16.08, -3.175, 23.924], [-12.754, 4.093, 23.924], [-10.118, 4.396, 23.924], [-22.878, -1.661, 23.924], [-25.095, -6.506, 23.924], [-21.769, 0.762, 23.924], [-23.986, -4.083, 23.924], [-16.498, 1.367, 23.924], [-18.715, -3.478, 23.924], [-11.227, 1.973, 23.924], [-13.444, -2.872, 23.924], [-17.607, -1.055, 23.924], [-12.336, -0.45, 23.924]]}, "structure_relaxed_by_DFT": {"cell_angstrom": [[-1.945, 6.662, 0.0], [-18.03, -6.662, 0.0], [0.0, 0.0, 29.424]], "elements": ["Pt", "Pt", "Pt", "Si", "Si", "Si", "Pt", "Pt", "Pt", "Si", "Si", "Si", "Si", "Si", "Si", "Pt", "Pt", "Pt", "Si", "Si", "Si", "Pt", "Pt", "Pt", "Pt", "Pt", "Pt", "Si", "Si", "Si", "Pt", "Pt", "Pt", "Si", "Si", "Si", "Si", "Si", "Si", "Pt", "Pt", "Pt", "Si", "Si", "Si", "Pt", "Pt", "Pt", "Pt", "Pt", "Pt", "Si", "Si", "Si", "Pt", "Pt", "Pt", "Si", "Si", "Si", "Si", "Si", "Si", "Pt", "Pt", "Pt", "Si", "Si", "Si", "Pt", "Pt", "Pt", "Pt", "Pt", "Pt", "Si", "Si", "Si", "Pt", "Pt", "Pt", "Si", "Si", "Si", "Si", "Si", "Si", "Pt", "Pt", "Pt", "Si", "Si", "Si", "Pt", "Pt", "Pt", "Cu", "Cu", "Cu", "Cu", "Cu", "Cu", "Cu", "Cu", "Cu", "Cu", "Cu", "Au", "Au", "Au", "Au", "Au", "Au", "Au", "Au", "Au", "Au", "Au", "Cu", "Cu", "Cu", "Cu", "Cu", "Cu", "Cu", "Cu", "Cu", "Cu", "Cu", "Au", "Au", "Au", "Au", "Au", "Au", "Au", "Au", "Au", "Au", "Au", "Cu", "Cu", "Cu", "Cu", "Cu", "Cu", "Cu", "Cu", "Cu", "Cu", "Cu", "Au", "Au", "Au", "Au", "Au", "Au", "Au", "Au", "Au", "Au", "Au", "Cu", "Cu", "Cu", "Cu", "Cu", "Cu", "Cu", "Cu", "Cu", "Cu", "Cu", "Au", "Au", "Au", "Au", "Au", "Au", "Au", "Au", "Au", "Au", "Au"], "positions_angstrom": [[-11.663, -0.172, 5.5], [-5.005, -0.172, 5.5], [-18.321, -0.172, 5.5], [-7.315, -0.718, 5.728], [-2.602, 5.944, 5.728], [-13.974, -0.718, 5.728], [-9.111, 0.935, 6.179], [-2.453, 0.935, 6.179], [-15.769, 0.935, 6.179], [-7.456, 2.681, 6.113], [-0.798, 2.681, 6.113], [-12.17, -3.981, 6.113], [-11.719, 2.088, 5.836], [-5.06, 2.088, 5.836], [-16.432, -4.574, 5.836], [-8.134, -2.954, 6.345], [-3.42, 3.707, 6.345], [-14.792, -2.954, 6.345], [-9.911, -1.38, 6.524], [-5.198, 5.281, 6.524], [-16.57, -1.38, 6.524], [-12.407, -1.968, 7.447], [-5.748, -1.968, 7.447], [-19.065, -1.968, 7.447], [-13.368, 0.835, 7.76], [-6.71, 0.835, 7.76], [-18.082, -5.827, 7.76], [-9.189, 0.504, 8.471], [-2.531, 0.504, 8.471], [-15.848, 0.504, 8.471], [-11.014, 2.1, 8.751], [-4.355, 2.1, 8.751], [-15.727, -4.562, 8.751], [-7.586, -2.668, 8.802], [-2.872, 3.994, 8.802], [-14.244, -2.668, 8.802], [-11.569, -3.721, 8.902], [-6.855, 2.941, 8.902], [-18.227, -3.721, 8.902], [-10.061, -1.806, 9.015], [-5.347, 4.856, 9.015], [-16.719, -1.806, 9.015], [-11.854, -0.194, 9.291], [-5.196, -0.194, 9.291], [-18.512, -0.194, 9.291], [-7.732, -0.575, 10.049], [-3.018, 6.087, 10.049], [-14.39, -0.575, 10.049], [-8.672, 2.162, 10.4], [-2.022, 2.171, 10.428], [-13.378, -4.495, 10.396], [-11.171, 1.8, 11.153], [-4.505, 1.79, 11.156], [-15.887, -4.856, 11.15], [-11.037, -3.249, 11.382], [-6.295, 3.412, 11.373], [-17.676, -3.23, 11.365], [-9.542, -1.298, 11.53], [-4.813, 5.359, 11.538], [-16.194, -1.272, 11.537], [-6.886, -2.395, 11.576], [-2.144, 4.287, 11.619], [-13.52, -2.382, 11.586], [-12.026, -0.504, 11.658], [-5.37, -0.528, 11.643], [-18.676, -0.51, 11.658], [-7.188, 1.092, 11.938], [-0.517, 1.109, 11.976], [-13.863, 1.095, 12.002], [-9.764, 0.756, 12.8], [-3.158, 0.703, 12.846], [-16.408, 0.798, 12.788], [-8.724, -3.051, 12.968], [-3.964, 3.603, 13.006], [-15.341, -3.033, 12.972], [-11.179, -3.611, 13.838], [-6.491, 3.061, 13.798], [-17.889, -3.557, 13.794], [-6.314, -2.002, 14.033], [-1.573, 4.739, 14.107], [-12.936, -1.98, 14.066], [-11.286, -0.356, 14.54], [-4.815, -0.271, 14.53], [-17.875, -0.393, 14.576], [-8.843, -1.133, 14.481], [-4.13, 5.563, 14.413], [-15.494, -1.104, 14.424], [-7.29, 0.714, 14.255], [-0.75, 0.818, 14.308], [-13.987, 0.77, 14.355], [-9.015, 2.423, 14.642], [-2.447, 2.489, 14.759], [-13.841, -4.2, 14.716], [-11.348, 1.93, 14.99], [-4.802, 2.001, 15.054], [-16.208, -4.741, 14.906], [-9.444, 2.541, 16.915], [-22.113, -3.378, 17.131], [-26.304, -1.717, 16.774], [-20.976, -0.94, 16.541], [-23.234, -6.053, 17.129], [-15.795, -0.465, 16.717], [-19.911, 1.434, 16.801], [-10.562, 0.21, 16.841], [-14.75, 1.936, 16.777], [-16.85, -2.847, 16.712], [-11.614, -2.148, 16.411], [-24.776, -3.807, 16.996], [-19.528, -3.093, 16.923], [-23.618, -1.4, 16.464], [-18.403, -0.704, 17.046], [-20.631, -5.556, 16.983], [-13.198, -0.088, 17.031], [-17.28, 1.69, 17.395], [-25.894, -6.229, 17.027], [-12.282, 2.436, 17.379], [-14.208, -2.565, 16.893], [-10.96, 4.704, 16.832], [-25.654, -4.825, 19.308], [-20.366, -4.2, 19.306], [-24.525, -2.324, 19.144], [-19.255, -1.837, 19.323], [-23.458, 0.034, 19.247], [-13.934, -1.27, 19.308], [-18.146, 0.527, 19.463], [-8.722, -0.624, 19.296], [-12.842, 1.107, 19.467], [-14.984, -3.583, 19.456], [-11.673, 3.686, 19.459], [-27.145, -2.724, 19.163], [-21.936, -2.047, 19.281], [-24.164, -6.95, 19.322], [-20.79, 0.316, 19.114], [-23.051, -4.495, 19.322], [-15.46, 0.867, 19.269], [-17.706, -3.944, 19.171], [-10.24, 1.496, 19.245], [-14.342, 3.294, 19.148], [-16.581, -1.543, 19.144], [-11.322, -0.952, 19.1], [-10.236, 2.991, 21.579], [-22.995, -3.066, 21.579], [-27.157, -1.249, 21.579], [-21.886, -0.643, 21.579], [-24.104, -5.488, 21.579], [-16.616, -0.038, 21.579], [-18.833, -4.882, 21.579], [-11.345, 0.568, 21.579], [-15.507, 2.385, 21.579], [-17.724, -2.46, 21.579], [-12.453, -1.854, 21.579], [-25.631, -3.368, 21.58], [-20.36, -2.763, 21.58], [-24.522, -0.946, 21.58], [-19.251, -0.34, 21.58], [-21.468, -5.185, 21.58], [-13.98, 0.265, 21.58], [-18.142, 2.082, 21.58], [-8.709, 0.871, 21.58], [-12.871, 2.688, 21.58], [-15.089, -2.157, 21.58], [-9.818, -1.552, 21.58], [-26.629, -4.386, 23.795], [-21.358, -3.78, 23.795], [-25.52, -1.964, 23.795], [-20.249, -1.358, 23.795], [-22.466, -6.203, 23.795], [-14.978, -0.752, 23.795], [-19.14, 1.065, 23.795], [-9.707, -0.147, 23.795], [-13.869, 1.67, 23.795], [-16.087, -3.175, 23.795], [-12.761, 4.093, 23.795], [-10.125, 4.396, 23.796], [-22.884, -1.661, 23.796], [-25.102, -6.506, 23.796], [-21.776, 0.762, 23.796], [-23.993, -4.083, 23.796], [-16.505, 1.367, 23.796], [-18.722, -3.478, 23.796], [-11.234, 1.973, 23.796], [-13.451, -2.872, 23.796], [-17.614, -1.055, 23.796], [-12.343, -0.45, 23.796]]}, "run_times": ["search of a film's placings with PET-MAD (184 atoms): 166 s on 16 vCPUs (Intel Xeon).", "r²SCAN+rVV10 relaxation of a slab (184 atoms): 1,054 s on 60 vCPUs (AMD EPYC).", "r²SCAN+rVV10 relaxation of a slab, 4 runs (88 to 96 atoms): 124 to 2,532 s each on 16 vCPUs (AMD EPYC, Intel Xeon)."]}